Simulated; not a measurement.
{"formula": "CaIrSb2", "space_group": "P4/nmm", "property": "Bader charges", "method": {"name": "r²SCAN, with Bader's analysis of the density", "program": "our DFT code", "known_error": "In our tests on over 100 crystals, our DFT code's and VASP's mean charges of an element differed by 0.01 e in the median, and by about 0.3 e at most, in perchlorates, where our DFT code's match a calculation with all the electrons."}, "notes": ["Sites are numbered by element in the order of the structure's list, and are given only where an element's atoms differ by 0.05 e or more.", "A Bader charge is not an oxidation state: in a salt it's usually smaller, and in an alloy it also counts how the atoms share the space.", "Our own script averages the atoms' charges, and gives any maximum of the density on a bond between two like atoms of a non-metal or metalloid to those atoms.", "Electrons between the atoms, as in an electride, count as an atom's unless the density has a maximum there.", "The values leave out spin–orbit coupling."], "values": {"mean_charges_e": {"Ca": 1.39, "Ir": -0.89, "Sb": -0.25}, "charges_of_unlike_sites_e": {"Sb1": -0.6, "Sb2": 0.11}, "mean_basin_volumes_Å3": {"Ca": 13.8, "Ir": 22.5, "Sb": 29.2}}, "structure": {"origin_choice": 2, "cell": {"a": 4.315, "c": 10.175}, "sites": [["Ca", "2c", 0.25, 0.25, 0.2543], ["Ir", "2a", 0.75, 0.25, 0], ["Sb", "2b", 0.75, 0.25, 0.5], ["Sb", "2c", 0.25, 0.25, 0.8497]], "relaxed_in": "r²SCAN", "starting_structure": "a calculated one from the Alexandria database"}, "ground_state": {"method": "r²SCAN", "program": "our DFT code", "energy_above_hull_meV_per_atom": 112, "magnetic_order": "none"}, "run_times": {"this_property": ["Our DFT code, r²SCAN single point with Bader charges (8 atoms, 486 k-points): 18 s on 4 vCPUs (AMD EPYC)."]}}